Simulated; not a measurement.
{"formula": "La2O3", "space_group": "P-3m1", "property": "relaxed structure and ground state", "method": {"name": "LDA", "program": "dft", "in_general": "The crystal is relaxed with density functional theory in a plane-wave PAW code, using LDA, the local density approximation, with spin. DFT starts from a learned potential's guess (PET-MAD or PET-OMat) where that lies near the starting structure, and from the starting structure too where the guess goes far. A few collinear magnetic orders are tried wherever a moment survives, and the relaxation keeps the starting symmetry unless such an order lowers it. All this is at 0 K, for perfectly ordered crystals, without zero-point energy, spin–orbit coupling, a Hubbard U or long-range dispersion forces.", "caveats": ["Its PAW files were made for PBE, and in tests two programs' LDA formation energies typically differed by 0.01 eV per atom, and by 0.02 in oxides."]}, "structure": {"cell": {"a": 3.883, "c": 5.95}, "sites": [["La", "2d", "1/3", "2/3", 0.244], ["O", "1a", 0, 0, 0], ["O", "2d", "1/3", "2/3", 0.6466]], "relaxed_in": "LDA", "starting_structure": "a calculated one from the Materials Project", "before_relaxation": {"space_group": "P-3m1", "cell": {"a": 3.931, "c": 6.112}, "sites": [["La", "2d", "1/3", "2/3", 0.2462], ["O", "1a", 0, 0, 0], ["O", "2d", "1/3", "2/3", 0.6459]]}}, "values": {"volume_Å3_per_atom": 15.54, "density_g_per_cm3": 6.96, "formation_energy_eV_per_atom": -3.721, "band_gap_eV": 3.73, "least_direct_gap_eV": 3.81, "magnetic_order": "none"}, "notes_on_the_results": {"notes": ["Relaxed La₂O₃: space group P-3m1, 5 atoms in the primitive cell, 15.54 Å³ per atom, 6.96 g/cm³", "Neighbours: La has 7 O (3 at 2.33, 1 at 2.40 and 3 at 2.67 Å) [1 more O at 3.55 Å]. O1 has 6 La at 2.67 Å. O2 has 4 La (3 at 2.33 and 1 at 2.40 Å). The shortest La–La distance is 3.67 Å.", "Formation energy: −3.721 eV per atom, from double hcp La (space group P6_3/mmc) and O₂ molecules.", "Magnetism: no moments survive from a start with parallel spins.", "Band gap (LDA): 3.73 eV, indirect, from a point near k = (0.26, 0.27, 0.48) to K. The least direct gap is 3.81 eV, at K. Here k is in the reciprocal axes of the conventional cell."]}, "run_times": {"this_calculation": ["LDA single point, 2 runs (5 atoms): 3 s (144 k-points, spin-polarised) and 4 s (700 k-points) on 4 vCPUs (AMD EPYC).", "LDA relaxation (5 atoms, 144 k-points, 6 steps): 4 s on 4 vCPUs (AMD EPYC).", "LDA single point with band energies, 3 runs (5 atoms, 144 k-points): from 3 s (bands at 44 k-points) to 4 s (bands at 101 k-points) on 4 vCPUs (AMD EPYC), summing to 10 s.", "Together these used 84 vCPU-seconds."]}}